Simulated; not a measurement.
{"material": "amorphous SiO₂/largely crystalline HfO₂ with an oxide layer of Ac, at 3.6×10¹⁴ cations/cm²", "family": "thinner and thicker dipole layers between amorphous silica and largely crystalline hafnia", "design": {"dopant": "Ac", "codopant": null, "share": 50, "cations": 4}, "added_cations_1e14_per_cm2": {"Ac": 3.63}, "method": "Learned potentials made this structure. NEP89 quenched the two films, and PET-MAD relaxed them, and then, with every mass set to 25 u, melted the middle of the stack at 5000 K, held it at 3200 K for 4.5 ps, cooled it to 1400 K in 9 ps and then to 100 K, and relaxed it. r²SCAN at 500 eV (PAW, Γ point, dipole correction) then relaxed it for up to 12 steps, towards 0.12 eV/Å. Atoms tagged 0 stayed where the potentials put them, and those tagged 2 moved as one body. The undoped stacks' and crystalline oxides' values were calculated beforehand in the DFT code, with the same PAW files. A threshold shift is the vacuum step of a blank, which is the same stack with a layer of HfO₂, less this stack's. The blank's layer has as many cations as this one. What HSE06 adds to the blank is taken from a blank with eight. No cell was tested for whether bonds still join the silica to the hafnia.", "check_against_measurements": "At this dose the method failed its check. With La, Al and Y, mean shifts from the blank were 0.165 V off, where predicting no shift gives 0.166, though the three came out in the measured order. From the stack with no layer, which wasn't the check's zero, they were 0.05 V off. The measured values were interpolated or scaled from other doses, and the other elements and quantities are unchecked at this one. No measured shift was compared for Ac.", "limits": "There is no silicon channel, gate metal or fixed charge, and the layer was put at the interface by hand. The potentials have no explicit long-range electrostatics. PET-MAD's energies favour large dipoles more than r²SCAN's do, so it probably exaggerates differences between layers. The slab's free faces can set its gap. The melt's height is fixed by an assumed volume for each oxide, which the added thickness mostly repeats.", "note": "This is one small glass. Its step scatters from glass to glass by 0.6 to 1.2 V, depending on the layer, so only the mean of many is a prediction. A state's shares are as the DFT code divides it among the atoms, and another division would give other shares.", "zero_of_the_shifts": "The blank only adds HfO₂ to HfO₂, which should shift nothing, yet its vacuum step lies 0.21 ± 0.05 V from that of the stack with no layer, for an unknown cause. So the zero of these shifts is unsure by about that much, and those from the blank were mostly more negative than the measured ones.", "threshold_shift_of_all_cells_V": {"mean": -0.321, "standard_error": 0.074, "cells": 128, "mean_from_the_stack_with_no_layer": -0.108}, "r2SCAN": {"vacuum_step_hafnia_less_silica_eV": -0.447, "slab_gap_eV": 2.827, "highest_filled_state_shares": {"O": 0.93, "Si": 0.07, "Hf": 0.0, "Ac": 0.0}, "lowest_empty_state_shares": {"O": 0.41, "Si": 0.0, "Hf": 0.56, "Ac": 0.03}, "threshold_shift_V": -1.22, "largest_force_left_eV_per_angstrom": 0.205, "dopants": {"Ac": {"effective_coordination_number": 4.78, "oxygen_bond_angstrom": 2.508, "share_of_its_oxygens_on_Si": 0.57, "share_of_its_oxygens_on_Hf": 0.62}}, "Si_O_Si_bridges": 41, "oxygens_on_one_Si": 14, "O_O_bonds": 0}, "structure_from_the_learned_potentials": {"cell_angstrom": [10.5, 10.5, 28.0], "elements": "O O O Si O O Si O O Si Si Si O O Si Si O Si O Si O Si Si Si O O Si O Si O O O Si Si O O Si O O Si O O Si O O O O O O O O O O Si O Si Si O O Si O O O O O O O O Si O O O O O O O Hf Hf Hf Hf Hf Hf O Hf O Hf O O O O Hf O Hf O O O Hf O O Hf O O O O O O Hf Hf O O O O Hf Hf O O O O O O O O O O Hf O O O O O Hf Hf Hf Hf O Hf O Hf O O O O O Hf O O O O O O Ac Ac Ac Ac", "tags": "1001000010000011101111011111001000101000010000101111001100011000011101012112222121111112122211222211221111112121212121112122212122112222121212211111111111", "positions_angstrom": [[2.473, 8.696, 15.266], [1.394, 6.51, 7.352], [8.62, 4.161, 5.095], [1.097, 6.108, 12.386], [8.257, 10.079, 8.635], [5.277, 7.773, 5.567], [3.845, 8.242, 6.135], [9.301, 0.424, 6.533], [4.926, 8.073, 10.261], [4.896, 7.31, 8.846], [1.675, 0.043, 8.721], [8.517, 4.153, 8.223], [9.757, 8.275, 7.266], [2.667, 0.768, 7.684], [7.292, 0.592, 9.564], [9.688, 5.441, 15.893], [5.832, 2.564, 15.353], [6.628, 7.547, 6.421], [4.12, 5.928, 9.314], [4.552, 2.455, 14.361], [4.356, 2.336, 10.051], [7.822, 10.25, 12.347], [4.367, 3.67, 6.138], [5.315, 9.443, 11.0], [1.05, 7.274, 13.488], [8.027, 0.756, 11.019], [9.262, 6.326, 10.355], [2.296, 6.442, 11.32], [2.022, 5.938, 5.97], [6.277, 7.185, 7.988], [4.269, 0.797, 14.516], [3.202, 4.806, 6.003], [3.911, 0.792, 6.673], [8.727, 9.536, 7.184], [6.738, 2.11, 9.149], [3.847, 7.892, 7.739], [2.566, 0.34, 11.816], [3.892, 2.138, 5.715], [4.679, 3.568, 7.727], [0.535, 7.675, 8.073], [0.061, 2.708, 6.264], [10.243, 5.634, 11.583], [7.195, 4.681, 5.766], [7.486, 8.92, 6.353], [1.434, 8.998, 8.317], [0.747, 5.16, 5.253], [7.522, 0.57, 13.741], [3.81, 9.864, 5.892], [10.444, 6.985, 9.408], [5.899, 10.319, 9.792], [6.442, 9.381, 12.139], [5.046, 2.604, 12.799], [7.202, 4.192, 7.303], [10.064, 4.243, 5.915], [8.031, 7.158, 10.702], [3.058, 5.314, 10.387], [5.148, 2.332, 8.656], [7.341, 6.294, 5.704], [0.371, 0.977, 8.52], [4.05, 2.88, 11.549], [1.889, 0.217, 10.31], [2.702, 7.331, 5.38], [9.688, 4.899, 7.366], [8.979, 2.593, 8.34], [5.714, 4.137, 5.288], [2.692, 2.018, 11.92], [1.944, 4.281, 9.848], [8.786, 4.752, 9.705], [9.943, 1.676, 7.388], [9.906, 3.953, 15.287], [5.21, 1.019, 7.669], [4.008, 10.125, 11.675], [10.038, 0.799, 22.905], [7.739, 7.879, 18.132], [9.299, 1.453, 17.77], [1.288, 3.192, 20.889], [3.041, 4.609, 21.37], [1.288, 1.946, 22.477], [8.294, 7.191, 22.48], [0.746, 1.516, 17.516], [6.54, 4.61, 21.37], [8.375, 9.989, 18.087], [6.598, 9.966, 19.226], [8.552, 6.309, 19.027], [8.769, 9.154, 16.298], [7.457, 7.527, 16.125], [5.302, 1.972, 18.578], [8.3, 8.44, 20.897], [9.936, 4.738, 19.27], [1.29, 5.72, 21.09], [10.041, 9.855, 21.383], [1.292, 8.441, 20.897], [1.357, 8.66, 18.747], [1.107, 1.427, 15.559], [10.044, 8.488, 22.859], [3.04, 8.489, 22.853], [8.29, 1.944, 22.475], [3.038, 3.242, 22.845], [4.584, 9.9, 16.697], [3.607, 3.042, 18.449], [10.039, 3.24, 22.85], [4.789, 0.471, 21.086], [1.552, 4.864, 13.369], [8.516, 5.403, 17.104], [3.072, 4.848, 19.3], [3.921, 4.474, 11.511], [4.82, 6.032, 18.464], [1.191, 5.401, 18.482], [4.792, 5.724, 21.082], [10.105, 9.76, 19.211], [6.537, 3.241, 22.841], [4.643, 4.333, 17.407], [3.038, 9.858, 21.379], [2.866, 10.497, 15.823], [3.045, 6.047, 22.898], [6.614, 5.306, 19.17], [8.292, 0.467, 21.091], [10.478, 7.108, 18.732], [9.133, 9.388, 12.518], [2.978, 1.307, 17.615], [3.039, 0.801, 22.901], [0.068, 2.431, 12.825], [1.287, 0.469, 21.092], [4.787, 3.197, 20.886], [6.539, 9.858, 21.378], [6.998, 0.594, 16.89], [6.541, 6.047, 22.897], [5.546, 6.782, 16.844], [8.295, 3.192, 20.889], [8.292, 5.72, 21.086], [1.01, 3.124, 14.288], [4.814, 0.034, 18.549], [4.788, 1.947, 22.471], [4.793, 7.193, 22.476], [10.04, 6.045, 22.902], [10.041, 4.607, 21.374], [1.242, 9.992, 17.214], [1.291, 7.192, 22.481], [3.09, 9.689, 19.277], [6.542, 8.489, 22.85], [8.992, 6.637, 15.035], [4.791, 8.446, 20.894], [6.537, 0.8, 22.899], [6.203, 0.093, 15.146], [0.718, 5.808, 16.451], [1.532, 3.406, 17.816], [6.397, 8.654, 14.962], [1.721, 10.376, 13.063], [2.614, 7.008, 18.058], [3.172, 3.222, 14.717], [7.159, 2.981, 17.333], [10.454, 9.246, 14.297], [0.198, 2.997, 10.625], [2.815, 6.494, 15.175]]}, "structure_after_r2SCAN": {"cell_angstrom": [10.5, 10.5, 28.0], "elements": "O O O Si O O Si O O Si Si Si O O Si Si O Si O Si O Si Si Si O O Si O Si O O O Si Si O O Si O O Si O O Si O O O O O O O O O O Si O Si Si O O Si O O O O O O O O Si O O O O O O O Hf Hf Hf Hf Hf Hf O Hf O Hf O O O O Hf O Hf O O O Hf O O Hf O O O O O O Hf Hf O O O O Hf Hf O O O O O O O O O O Hf O O O O O Hf Hf Hf Hf O Hf O Hf O O O O O Hf O O O O O O Ac Ac Ac Ac", "tags": "1001000010000011101111011111001000101000010000101111001100011000011101012112222121111112122211222211221111112121212121112122212122112222121212211111111111", "positions_angstrom": [[3.016, 8.324, 14.839], [1.394, 6.51, 7.352], [8.62, 4.161, 5.095], [1.183, 5.835, 12.25], [8.257, 10.079, 8.635], [5.277, 7.773, 5.567], [3.845, 8.242, 6.135], [9.301, 0.424, 6.533], [5.015, 8.031, 10.27], [4.896, 7.31, 8.846], [1.675, 0.043, 8.721], [8.517, 4.153, 8.223], [9.757, 8.275, 7.266], [2.667, 0.768, 7.684], [7.318, 0.634, 9.518], [9.933, 5.278, 15.526], [6.037, 2.421, 15.207], [6.628, 7.547, 6.421], [4.142, 5.904, 9.216], [4.795, 2.262, 14.221], [4.337, 2.247, 10.026], [8.055, 10.28, 12.194], [4.367, 3.67, 6.138], [5.452, 9.423, 10.947], [1.242, 6.874, 13.442], [8.123, 0.86, 10.915], [9.256, 6.296, 10.352], [2.269, 6.321, 11.129], [2.022, 5.938, 5.97], [6.277, 7.185, 7.988], [4.584, 0.628, 14.147], [3.202, 4.806, 6.003], [3.911, 0.792, 6.673], [8.727, 9.536, 7.184], [6.732, 2.15, 9.132], [3.847, 7.892, 7.739], [2.706, 0.292, 11.789], [3.892, 2.138, 5.715], [4.679, 3.568, 7.727], [0.535, 7.675, 8.073], [0.061, 2.708, 6.264], [10.25, 5.53, 11.508], [7.195, 4.681, 5.766], [7.486, 8.92, 6.353], [1.434, 8.998, 8.317], [0.747, 5.16, 5.253], [7.816, 0.531, 13.615], [3.81, 9.864, 5.892], [10.422, 6.972, 9.388], [5.958, 10.311, 9.718], [6.627, 9.446, 12.034], [5.158, 2.713, 12.7], [7.202, 4.192, 7.303], [10.064, 4.243, 5.915], [8.042, 7.128, 10.744], [3.06, 5.219, 10.213], [5.148, 2.332, 8.656], [7.341, 6.294, 5.704], [0.371, 0.977, 8.52], [4.087, 2.872, 11.497], [1.929, 0.192, 10.323], [2.702, 7.331, 5.38], [9.688, 4.899, 7.366], [8.979, 2.593, 8.34], [5.714, 4.137, 5.288], [2.794, 1.962, 11.984], [1.999, 4.142, 9.672], [8.739, 4.755, 9.692], [9.943, 1.676, 7.388], [9.957, 3.778, 14.903], [5.21, 1.019, 7.669], [4.134, 10.107, 11.568], [10.35, 0.356, 22.434], [8.148, 7.695, 17.836], [9.532, 1.206, 17.509], [1.601, 2.749, 20.418], [3.354, 4.166, 20.9], [1.601, 1.504, 22.006], [8.607, 6.748, 22.01], [0.991, 1.012, 17.275], [6.853, 4.167, 20.899], [8.597, 9.796, 17.8], [6.78, 9.727, 18.816], [8.854, 6.058, 18.656], [8.969, 9.045, 15.972], [7.735, 7.357, 15.855], [5.345, 1.965, 17.937], [8.612, 7.998, 20.427], [10.181, 4.364, 18.809], [1.603, 5.277, 20.619], [10.354, 9.412, 20.912], [1.605, 7.998, 20.426], [1.698, 8.284, 18.267], [1.132, 1.094, 15.302], [10.357, 8.045, 22.389], [3.352, 8.046, 22.382], [8.602, 1.501, 22.004], [3.351, 2.799, 22.375], [4.837, 9.75, 16.269], [3.75, 2.895, 17.159], [10.352, 2.797, 22.38], [5.102, 0.028, 20.616], [1.605, 4.404, 12.945], [8.747, 5.268, 16.717], [3.389, 4.264, 18.73], [3.971, 4.454, 11.359], [5.057, 5.796, 18.107], [1.458, 4.989, 18.114], [5.104, 5.281, 20.611], [10.497, 9.524, 18.732], [6.85, 2.798, 22.37], [4.671, 4.599, 16.561], [3.351, 9.415, 20.909], [3.062, 10.167, 15.27], [3.357, 5.604, 22.428], [6.894, 4.911, 18.705], [8.605, 0.024, 20.62], [10.784, 6.752, 18.378], [9.38, 9.425, 12.207], [3.143, 0.932, 17.118], [3.352, 0.358, 22.431], [0.088, 2.015, 12.7], [1.6, 0.026, 20.621], [5.1, 2.754, 20.416], [6.852, 9.415, 20.908], [7.202, 0.404, 16.66], [6.854, 5.604, 22.427], [5.914, 6.815, 16.732], [8.608, 2.749, 20.418], [8.605, 5.277, 20.616], [1.034, 2.78, 14.102], [5.028, -0.03, 18.089], [5.101, 1.504, 22.0], [5.106, 6.75, 22.006], [10.353, 5.602, 22.432], [10.354, 4.164, 20.904], [1.512, 9.495, 16.656], [1.604, 6.749, 22.011], [3.381, 9.375, 18.804], [6.855, 8.046, 22.38], [9.302, 6.539, 14.711], [5.104, 8.003, 20.424], [6.85, 0.358, 22.429], [6.447, -0.132, 14.916], [0.975, 5.48, 16.107], [1.637, 3.036, 17.264], [6.706, 8.456, 14.644], [2.068, 10.258, 13.148], [2.922, 6.635, 17.742], [3.388, 2.888, 14.861], [7.614, 2.804, 17.085], [10.58, 8.918, 14.065], [0.16, 2.979, 10.628], [3.235, 6.127, 14.919]]}, "run_times": ["melt and quench of 2 cells with the learned potential PET-MAD, 64 runs (154 atoms): 1,925 to 4,629 s each on 4 vCPUs (AMD EPYC, Intel Xeon).", "r²SCAN relaxation, 128 runs (154 atoms): 229 to 1,231 s each on 16 vCPUs (AMD EPYC, Intel Xeon).", "HSE06 single point, 4 runs (154 atoms): 626 to 1,275 s each on 16 vCPUs (AMD EPYC)."]}